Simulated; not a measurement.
{"formula": "NpBe13", "space_group": "Fm-3c", "property": "Bader charges", "method": {"name": "r²SCAN, with Bader's analysis of the density", "program": "our DFT code", "known_error": "In our tests on over 100 crystals, our DFT code's and VASP's mean charges of an element differed by 0.01 e in the median, and by about 0.3 e at most, in perchlorates, where our DFT code's match a calculation with all the electrons."}, "notes": ["Sites are numbered by element in the order of the structure's list, and are given only where an element's atoms differ by 0.05 e or more.", "A Bader charge is not an oxidation state: in a salt it's usually smaller, and in an alloy it also counts how the atoms share the space.", "Our own script averages the atoms' charges, and gives any maximum of the density on a bond between two like atoms of a non-metal or metalloid to those atoms.", "Electrons between the atoms, as in an electride, count as an atom's unless the density has a maximum there.", "The values leave out spin–orbit coupling.", "The remaining notes are on the crystal's structure and ground state.", "A partly filled 5f shell has several states in r²SCAN, and a calculation can end in one that is up to 0.1 eV per atom above the lowest, with another gap and another ranking of the magnetic orders. In our tests, r²SCAN's volumes for metals with moments on uranium, plutonium or americium ran from 6% too small to 15% too large.", "The ground state's moments on neptunium are the spins alone, without the orbital moments that spin–orbit coupling brings. The real moments on neptunium, and their order, may be quite different, and in many such metals they vanish.", "DFT can miss strong correlation in the 5f bands of neptunium, so the real states at the Fermi level may be quite different.", "r²SCAN can give a metal moments that are too large, or that the real one lacks, and can choose the wrong order."], "caution": "The crystal's structure or ground state is in some doubt; see the notes after the results.", "structure": {"cell": {"a": 10.242}, "sites": [["Np", "8a", 0.25, 0.25, 0.25], ["Be", "8b", 0, 0, 0], ["Be", "96i", 0, 0.1141, 0.1761]], "relaxed_in": "r²SCAN", "starting_structure": "a calculated one from the Materials Project"}, "values": {"mean_charges_e": {"Np": 1.24, "Be": -0.1}, "charges_of_unlike_sites_e": {"Be1": -7.78, "Be2": 0.55}, "mean_basin_volumes_Å3": {"Np": 20.4, "Be": 8.8}}, "ground_state": {"method": "r²SCAN", "program": "our DFT code", "energy_above_hull_meV_per_atom": 0, "magnetic_order": "antiferromagnetic"}, "notes_on_the_results": {"notes": ["The remaining notes are on the crystal's structure and ground state.", "A distortion to a lower symmetry strains the crystal by up to 0.3% and shifts atoms by up to 0.01 Å, which is averaged out in the structure that is given."]}, "run_times": {"this_property": ["Our DFT code, r²SCAN single point with Bader charges (56 atoms, 196 k-points, spin-polarised): 6.7 min on 16 vCPUs (AMD EPYC)."]}}